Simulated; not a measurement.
{"formula": "BaCuF5", "space_group": "Immm", "property": "relaxed structure and formation energy", "method": {"name": "r²SCAN", "program": "dft", "known_error": "On oxides and halides in our tests, it missed measured formation enthalpies by 0.07 eV per atom and volumes by 1% on average. Its competing phases and elements may have used any of our builds. Put on one zero, their energies agreed within 0.13 meV per atom in nine of ten, but about one magnetic run in fifty ended in another state."}, "notes": ["A learned potential took the relaxation's first steps, and DFT finished it. No distortion of lower symmetry was looked for, except any that an order of spins or orbitals brings, so the crystal may be unstable against one.", "The hull is built from a list of measured and predicted phases of these elements, in the same method. Most of those were relaxed by a learned potential and then loosely by DFT, which in a few left the potential's cell as it was.", "In our tests the cohesive energies of 22 transition metals missed by 0.4 eV per atom on average, and a compound carries its elements' errors in proportion.", "A label such as F1 counts that element's sites, in the structure's order.", "The formation energy is relative to bcc Ba, fcc Cu and F₂ molecules."], "caution": "Some of these results are doubtful; see the notes after them.", "structure": {"cell": {"a": 4.66, "b": 5.325, "c": 7.737}, "sites": [["Ba", "2a", 0, 0, 0], ["Cu", "2c", 0.5, 0.5, 0], ["F", "2d", 0.5, 0, 0.5], ["F", "8l", 0, 0.2389, 0.3419]], "relaxed_in": "r²SCAN", "before_relaxation": {"source": "a calculated one from the Alexandria database", "space_group": "Immm", "cell": {"a": 4.486, "b": 5.548, "c": 8.064}, "sites": [["Ba", "2a", 0, 0, 0], ["Cu", "2c", 0.5, 0.5, 0], ["F", "2d", 0.5, 0, 0.5], ["F", "8l", 0, 0.2409, 0.3452]]}}, "values": {"formation_energy_eV_per_atom": -2.74, "energy_above_hull_meV_per_atom": 73, "cohesive_energy_eV_per_atom": 4.21, "band_gap_eV": 0.39, "gap_is_direct": true, "least_direct_gap_eV": 0.39, "density_g_per_cm3": 5.12, "volume_Å3_per_atom": 13.71, "magnetic_order": "none", "dimensions_of_bonding": 3, "is_polar": false, "nearest_neighbours_Å": {"Cu–F": 1.76, "Ba–F": 2.66}, "neighbours": {"Ba": "14 F (2 at 2.66, 4 at 2.94 and 8 at 2.98 Å)", "Cu": "6 F (4 at 1.76 and 2 at 2.33 Å)", "F1": "2 Cu at 2.33 Å (180° apart) and 2 Ba at 2.66 Å", "F2": "1 Cu at 1.76 Å and 3 Ba (1 at 2.94 and 2 at 2.98 Å)"}, "shortest_distances_of_other_pairs_Å": {"Ba–Cu": 3.54}, "lowest_mixture_of_other_formulas": [{"formula": "Ba3Cu2F12", "space_group": "Pnnm", "share_of_atoms": 0.809, "formation_energy_eV_per_atom": -3.083, "structure_is_by_analogy": true}, {"formula": "CuF3", "space_group": "R-3c", "share_of_atoms": 0.191, "formation_energy_eV_per_atom": -1.662, "structure_is_from": "our own calculations"}], "energy_above_that_mixture_meV_per_atom": 73}, "notes_on_the_results": {"notes": ["With a gap as narrow as this crystal's, r²SCAN can put the wrong valley lowest, as it does in Ge.", "Through its 14 F, Ba shares faces with 2 Ba and 4 Cu, edges with 8 Ba and 2 Cu, and corners with 2 Ba. Through its 6 F, Cu shares faces with 4 Ba, edges with 2 Ba, and corners with 2 Cu (Cu–F–Cu 180°).", "Another structure of this formula, one built by analogy with a form of CuMgF₅, in space group P-1, lies 49 meV per atom below the crystal. That structure has a formation energy of −2.788 eV per atom and 14.1 Å³ per atom, and is listed with 14 atoms in its primitive cell. On its own mesh of k-points, that structure's gap is 1.2 eV in r²SCAN (a full calculation may find another magnetic order, and a gap that differs by about 1 eV).", "No lower state came from starting with parallel or opposed spins.", "The band gap is direct, at the zone-boundary point k = (0.5, 0.5, 0.5). The valence bands are as high at the zone-boundary point k = (0.5, 0.5, 0), to within 0.01 eV. The conduction bands are as low at the zone-boundary point k = (0, 0.5, 0.5), to within 0.01 eV. Here k is in the reciprocal axes of the conventional cell.", "In r²SCAN, a gap as narrow as this crystal's is often half the real one, or less."]}, "run_times": {"relaxation_and_ground_state": ["The learned potential PET-MAD, first guess at the structure, which DFT may not use (7 atoms): 15 s on 4 vCPUs (AMD EPYC).", "r²SCAN single point, 4 runs: from 8 s (7 atoms, 5×5×5 k-mesh, spin-polarised) to 18 s (14 atoms, 96 k-points, spin-polarised, light settings) on 4 vCPUs (AMD EPYC), summing to 44 s.", "r²SCAN relaxation (7 atoms, 192 k-points, 5 steps): 12 s on 4 vCPUs (AMD EPYC).", "r²SCAN single point with band energies, 2 runs (7 atoms, 240 k-points): 16 s (bands at 40 k-points) and 24 s (bands at 195 k-points) on 4 vCPUs (AMD EPYC).", "Together these used 7.4 vCPU-minutes."]}}